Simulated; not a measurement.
{"formula": "AcBeGaO4", "space_group": "I-4", "property": "effective masses", "method": {"name": "r²SCAN without spin–orbit coupling or phonons, as the bare bands' conductivity masses, averaged over each edge's carriers at 300 K", "program": "The DFT code and BoltzTraP2 26.3.1", "known_error": "In our tests against HSE06 with spin–orbit coupling, r²SCAN's mean masses were 8% off for the electrons of 12 semiconductors and 13% off for the holes of nine, which were mostly too light."}, "notes": ["A carrier's mass is the harmonic mean over directions.", "The distance to the next band is the least at one k-point, among the states within 0.1 eV of the edge.", "Spin–orbit coupling on its heavy atoms can change the masses markedly.", "Coordinates of k are in the reciprocal axes of the conventional cell.", "The remaining notes are on the crystal's structure and ground state.", "The gap in r²SCAN is typically 20 to 30% too narrow, by our tests."], "structure": {"cell": {"a": 5.233, "c": 7.063}, "sites": [["Be", "2a", 0, 0, 0], ["Ga", "2c", 0, 0.5, 0.25], ["Ac", "2d", 0, 0.5, 0.75], ["O", "8g", 0.1385, 0.2414, 0.1068]], "relaxed_in": "r²SCAN", "starting_structure": "a calculated one from the Alexandria database"}, "values": {"electron_mass_mₑ": 0.41, "electron_masses_by_direction_mₑ": {"in the ab plane": 0.42, "along c": 0.39}, "electron_density_of_states_mass_mₑ": 0.41, "effective_density_of_conduction_states_at_300_K_per_cm3": 6.5e+18, "conduction_bottom_at": "Γ", "distance_to_the_next_conduction_band_eV": 2.46, "hole_mass_mₑ": 1.8, "hole_masses_by_direction_mₑ": {"in the ab plane": 1.6, "along c": 2.5}, "hole_density_of_states_mass_mₑ": 4.2, "effective_density_of_valence_states_at_300_K_per_cm3": 2.1e+20, "valence_top_at": "near k = (0.17, 0.12, 0.04)", "distance_to_the_next_valence_band_eV": 0.0}, "ground_state": {"method": "r²SCAN", "program": "dft", "energy_above_hull_meV_per_atom": 78, "magnetic_order": "none"}, "run_times": {"this_property": ["r²SCAN single point with band energies, 6 runs (7 atoms, 108 k-points): from 9 s (bands at 78 k-points) to 51 s (bands at 320 k-points) on 4 vCPUs (Intel Xeon), summing to 3.0 min.", "BoltzTraP2, band interpolation and Boltzmann transport (7 atoms, 4 bands, 591 irreducible k-points): 10 s on 4 vCPUs (AMD EPYC).", "Together these used 13 vCPU-minutes."]}}